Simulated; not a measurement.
{"formula": "Fe3B7O13F", "space_group": "R3c", "property": "altermagnetism and spin splitting", "method": {"name": "r²SCAN+U (U = 2.5 eV on Fe)", "program": "dft", "known_error": "Its classing of a given order agreed with a second analysis for all 137 antiferromagnets in our tests, and r²SCAN overstated the largest splitting by 40% in the one metal that we set against photoemission (Yang et al., arXiv:2405.12575)."}, "notes": ["These values belong to the calculated collinear order, which may well not be the real one, and another order would have others.", "The remaining notes are on the crystal's structure and ground state.", "In our tests on oxides, the gap in r²SCAN with a U missed measured ones by 0.5 eV on average, and was about as often too wide as too narrow.", "r²SCAN+U can choose the wrong magnetic order, or give one to a crystal that really has none."], "caution": "The crystal's structure or ground state is in some doubt; see the notes after the results.", "values": {"is_altermagnet": true, "largest_spin_moment_within_a_sphere_μB": 3.48, "wave_type": "d", "mean_splitting_in_the_top_1_eV_of_filled_states_eV": 0.007, "mean_splitting_in_the_bottom_1_eV_of_empty_states_eV": 0.004, "largest_splitting_in_those_filled_states_eV": 0.025, "is_clearly_below_other_sorts_of_order": false, "best_other_order_less_best_altermagnet_meV_per_magnetic_atom": 0.2}, "structure": {"cell": {"a": 8.563, "c": 21.191}, "sites": [["Fe", "18b", 0.0542, 0.5246, 0], ["B", "6a", 0, 0, 0.1123], ["B", "18b", 0.005, 0.4989, 0.2594], ["B", "18b", 0.0995, 0.204, 0.4808], ["O", "6a", 0, 0, 0.497], ["O", "18b", 0.0256, 0.2272, 0.9229], ["O", "18b", 0.0258, 0.4439, 0.6976], ["O", "18b", 0.0722, 0.3745, 0.1389], ["O", "18b", 0.1609, 0.0027, 0.6149], ["F", "6a", 0, 0, 0.3103]], "relaxed_in": "r²SCAN+U (U = 2.5 eV on Fe)", "starting_structure": "a guess, made by putting other elements into another crystal's structure, and relaxing or resizing it with learned potentials"}, "ground_state": {"method": "r²SCAN+U", "program": "dft", "energy_above_hull_meV_per_atom": 0, "magnetic_order": "antiferromagnetic", "kind_of_order_is_decided_in_this_method": false}, "notes_on_the_results": {"notes": ["In the calculated order, spins are opposed in 2/3 of the Fe–Fe pairs at 3.59 Å and in 1/3 at 4.37 Å. The real crystal's pattern can be another.", "It is an altermagnet, of d-wave type. No translation or inversion takes one spin's atoms to the other's, but a glide reflection does. So the two spins' bands are split, with a sign that changes across two surfaces through Γ. Of the orders that were searched, the best that isn't an altermagnet lies within 0.5 meV per Fe of it, which is too close to rank. An order that alternates from cell to cell is no altermagnet. For each of the 5 distinct ways to double the cell, the one that is most like this order was also run, with no atom moved from this order's own relaxed structure. The lowest of those, which alternates across the (012) planes, lies within 0.5 meV per Fe of it, which is too close to rank. The energy that is given for the best other order counts the lowest of the doubled cells too.", "The splittings leave out spin–orbit coupling, and are between each band and the same band of the other spin at its k-point. A mean splitting is over a mesh of 251 k-points that is skewed to keep off the planes where symmetry allows no splitting. The largest splitting found in the top 1 eV of the filled states is 0.025 eV, between −0.08 and −0.06 eV from the valence top, at the zone-boundary point k = (0.5, 0, 0.5). Bands are paired in order of energy, which understates a splitting where they cross. Here k is in the reciprocal axes of the conventional cell.", "The remaining notes are on the crystal's structure and ground state.", "The magnetic order is undecided, since the lowest states are too close to rank with confidence."]}, "run_times": {"this_property": ["r²SCAN+U single point with band energies (48 atoms, 108 k-points, bands at 125 k-points, spin-polarised): 3.5 min on 16 vCPUs (AMD EPYC).", "r²SCAN+U single point, 6 runs (spin-polarised): from 76 s (48 atoms, 4×4×4 k-mesh) to 3.1 min (96 atoms, 32 k-points) on 16 vCPUs (AMD EPYC), summing to 16 min.", "Together these used 5.2 vCPU-hours."]}}